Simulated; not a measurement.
{"formula": "AgNi(CO3)2", "space_group": "C2/c", "property": "orbital make-up of the electronic states", "method": {"name": "r²SCAN+U (U = 2.4 eV on Ni), with Löwdin's projections of the states", "program": "our DFT code", "known_error": "In our tests on eleven compounds of Cr to Ni, VASP's U, which acts on other orbitals than our DFT code's, gave the d states 1 to 9 points more of the valence edge, in one made the lowest empty state another band's, and moved the d states' centre up by up to 0.4 eV and the anion's p down by up to 0.6 in the five where those were compared, while another choice of orbitals often changes a share by 10 to 60% of itself."}, "notes": ["Our DFT code projects the states on free atoms' orbitals, made orthogonal by Löwdin's method, and our own script averages over energy, so counts and shares are approximate.", "A shell's centre is the mean energy of the middle 80% of its filled states, over all its element's atoms, and its marks are the means around their 10% and 90% points. Its count includes its share of the bonds, so a formally empty shell has one too.", "What a shell has below the lowest energy that is counted, as in the 2s bands of N, O and F, is left out, so its count can be short.", "Energies are from the valence-band top, and states are counted down to −12 eV. A shell may have gaps between its marks, so its centre is a mean and needn't be a level. Weight in a distant band can pull a mark far out, and the centre too.", "The U lowers the filled states of the shell that it acts on and raises the empty ones, so these figures depend on its size.", "The shares of the highest filled and the lowest empty state are means over any states that are degenerate with them. Those within 0.3 eV can differ, since a flatter band nearby can outweigh that state.", "The rest of the states lies in shells that aren't named, such as most elements' outer s, or in no orbital, as between the atoms. Most metals' empty p shells aren't projected on, so their neighbours' counts and shares take in part of that weight.", "The remaining notes are on the crystal's structure and ground state.", "r²SCAN+U can choose the wrong magnetic order, or give one to a crystal that really has none."], "caution": "The crystal's structure or ground state is in some doubt; see the notes after the results.", "values": {"filled_shells": {"Ag 4d": {"electrons_per_atom": 9.5, "centre_eV": -2.68, "lower_mark_eV": -5.0, "upper_mark_eV": -1.0}, "Ni 3d": {"electrons_per_atom": 8.2, "centre_eV": -3.37, "lower_mark_eV": -5.7, "upper_mark_eV": -1.8}, "C 2p": {"electrons_per_atom": 1.4, "centre_eV": -6.88, "lower_mark_eV": -7.9, "upper_mark_eV": -4.3}, "O 2p": {"electrons_per_atom": 4.8, "centre_eV": -4.13, "lower_mark_eV": -8.3, "upper_mark_eV": -1.2}}, "shares_within_0.3_eV_of_the_valence_band_top_percent": {"O 2p": 63, "Ag 4d": 32, "Ni 3d": 2, "C 2p": 1, "the rest": 2}, "shares_within_0.3_eV_of_the_conduction_band_bottom_percent": {"O 2p": 52, "Ag 4d": 43, "C 2p": 1, "Ni 3d": 1, "the rest": 4}, "shares_of_the_highest_filled_state_percent": {"O 2p": 68, "Ag 4d": 29, "Ni 3d": 1, "C 2p": 1, "the rest": 2}, "shares_of_the_lowest_empty_state_percent": {"O 2p": 49, "Ag 4d": 45, "C 2p": 1, "Ni 3d": 1, "the rest": 4}}, "structure": {"cell": {"a": 7.752, "b": 9.583, "c": 5.886, "beta": 105.93}, "sites": [["Ag", "4e", 0, 0.1214, 0.25], ["Ni", "4e", 0, 0.5891, 0.25], ["C", "8f", 0.2448, 0.1501, 0.7518], ["O", "8f", 0.1181, 0.4148, 0.1156], ["O", "8f", 0.1285, 0.0758, 0.6067], ["O", "8f", 0.2259, 0.2824, 0.7582]], "relaxed_in": "r²SCAN+U (U = 2.4 eV on Ni)", "starting_structure": "a calculated one from the Alexandria database"}, "ground_state": {"method": "r²SCAN+U", "program": "our DFT code", "energy_above_hull_meV_per_atom": 82, "magnetic_order": "antiferromagnetic"}, "notes_on_the_results": {"notes": ["The remaining notes are on the crystal's structure and ground state.", "The crystal has moments on Ag, which has no U, and in our tests on such compounds the gap in r²SCAN+U was typically a third of HSE06's."]}, "run_times": {"this_property": ["Our DFT code, r²SCAN+U single point with density of states (40 atoms, 60 k-points, 480-point k-mesh for the density of states, spin-polarised): 2.6 min on 16 vCPUs (AMD EPYC)."]}}